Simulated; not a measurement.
{"formula": "ScHf5C6", "space_group": "C2/m", "property": "electric field gradients and quadrupole couplings", "method": {"name": "r²SCAN", "program": "dft", "known_error": "In our tests on 74 crystals, 83 quadrupole couplings of various elements lay typically 10% from the measured ones, and within 25% four times in five, though small ones can be far off."}, "notes": ["The gradients are for atoms at rest. Vzz is the tensor's principal value of largest size. A coupling is the size of eQVzz/h, for the isotope's tabulated quadrupole moment Q (Stone, IAEA, INDC(NDS)-0833, 2021). A site's number counts its element's sites in the structure's order.", "Spin–orbit coupling is left out, which can move the gradients at and beside Hf. In our tests it moved some heavy elements' by next to nothing, and Bi's in Bi₂Se₃ by over half."], "caution": "Some of these results are doubtful; see the notes after them.", "values": {"sites": {"Sc": {"Vzz_1e21_V_per_m2": 0.11, "asymmetry": 0.21, "Vzz_axis": "towards a neighbouring C", "isotope": "45Sc", "quadrupole_coupling_size_MHz": 0.596, "highest_NQR_line_MHz": 0.127}, "Hf1": {"Vzz_1e21_V_per_m2": -4.38, "asymmetry": 0.06, "isotope": "177Hf", "quadrupole_coupling_size_MHz": 357, "highest_NQR_line_MHz": 76.5}, "Hf2": {"Vzz_1e21_V_per_m2": null}, "Hf3": {"Vzz_1e21_V_per_m2": 2.33, "asymmetry": 0.11, "isotope": "177Hf", "quadrupole_coupling_size_MHz": 190, "highest_NQR_line_MHz": 40.7}, "C1": {"Vzz_1e21_V_per_m2": -0.12, "asymmetry": 0.77}, "C2": {"Vzz_1e21_V_per_m2": 0.07, "asymmetry": 0.68}}}, "structure": {"cell": {"a": 5.687, "b": 9.848, "c": 5.685, "beta": 109.49}, "sites": [["Sc", "2a", 0, 0, 0], ["Hf", "2d", 0, 0.5, 0.5], ["Hf", "4g", 0, 0.3329, 0], ["Hf", "4h", 0, 0.1658, 0.5], ["C", "4i", 0.253, 0, 0.7473], ["C", "8j", 0.2475, 0.3314, 0.7482]], "relaxed_in": "r²SCAN", "starting_structure": "a calculated one from the Alexandria database"}, "ground_state": {"method": "r²SCAN", "program": "dft", "energy_above_hull_meV_per_atom": 21, "magnetic_order": "none"}, "notes_on_the_results": {"notes": ["In 10²¹ V/m², Vzz comes out as −0.26 (asymmetry 0.15) at Hf2. That isn't given as a value, since it changes much with the k-points.", "At Hf1, Hf3, C1 and C2, a coarser mesh of k-points may change the gradient by up to a quarter, or by 0.04 × 10²¹ V/m² where it is small."]}, "run_times": {"this_property": ["r²SCAN single point with electric field gradients, 2 runs (12 atoms): 13 s (576 k-points) and 21 s (11×11×11 k-mesh) on 16 vCPUs (AMD EPYC)."]}}